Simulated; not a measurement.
{"material": "amorphous Mg₀.₉Hf₀.₁O₁.₁ on monolayer WSe₂", "family": "amorphous insulators on monolayer channels", "design": {"channel": "WSe2", "host": "Mg", "guest": "Hf", "share": 0.1, "nitrogen": 0}, "what": "one periodic stack of amorphous Mg₀.₉Hf₀.₁O₁.₁ and monolayer WSe₂, with two interfaces", "formula": "Hf7Mg64W12H8O82Se24", "method": "A stack is periodic, with one perfect trigonal prismatic sheet of 12 formula units between the two faces of a film of the insulator. The film was melted and quenched alone by the learned potential PET-MAD, with every mass set to 25 u, and four hydrogens on each face, which extra anions balance (two H₂O in an oxide). Restraints kept it within 21 Å, the anions apart, and each hydrogen on an anion near its face. That potential, with D3's dispersion, laid the sheet on the film and set the stack's height. Then r²SCAN+rVV10 relaxed its atoms for up to about eight steps at Γ, and r²SCAN at one other k-point lined up the sheet and the film's middle by the potentials at their atoms. The insulator's edges are medians over 6 cells of the glass alone, which PET-MAD quenched and r²SCAN relaxed. They are from PBE0 with 1/ε∞ of exact exchange, in one snapshot of PET-MAD's zero-point and 300 K vibrations. The sheet is cut from the 2H crystal, as r²SCAN+rVV10 relaxes that. Its edges are the free sheet's in HSE06, each moved as spin–orbit coupling moves r²SCAN's. The code is our DFT code, but for the crystal, the spin–orbit shifts and the glass's ε∞, which are VASP's.", "check_against_measurements": {"summary": "This method failed its check, against 20 barriers for holes by photoemission on MoS₂ and WS₂ of one or more layers. A change of insulator was 1.31 eV off (root mean square), where 0.5 was allowed and predicting no change gives 1.28. The values were 1.0 eV off, and the worst, one each of TiO₂ and ZnO, 2.5 eV. Three changes of channel on silica were 0.95 eV off, against 0.57. Six conduction edges by internal photoemission were from 0.4 eV too low to 1.4 eV too high. These figures are from before hydrogen was tethered to the anions in the melt. The channel's gap, which the barrier for electrons subtracts, is unchecked, as are the density, the permittivity and the bonds.", "properties": {}}, "caveats": ["The barriers rest on the dipoles of the film's faces, which the potential and the assumed amount of hydrogen set, and the standard errors leave that out. The potential feels no long-range field, and nothing keeps a film unpolarised. So a stack's barriers are for the film's middle, between faces whose own can differ by 2 eV. An insulator that is grown on a sheet may meet it quite differently, and its screening of the sheet's gap isn't included.", "A stack has a gap if r²SCAN gives it over 0.3 eV at its one k-point. The others are averaged in, and the mean is unsound if they are the majority.", "By our own rule, a cell is partly crystallised if its cations' strongest Bragg peak is over half a perfect crystal's. Glassy ones have 0.15 to 0.4 of it, and some lie between.", "The hybrid's gaps of these glasses can miss those of real films by about 2 eV either way. Silica's is 9.9 eV against a measured 8.9 (Afanas'ev and Stesmans, 2000).", "The quick quench leaves defects in some films, such as molecules of water, or silicon with under four anions."], "this_stack": {"electron_barrier_ev": 3.086, "hole_barrier_ev": 1.004, "r2scan_gap_at_one_k_point_ev": 1.291}, "mean_of_all_stacks": {"electron_barrier_ev": 2.416, "hole_barrier_ev": 1.674, "percent_with_a_gap": 100.0}, "partly_crystallised": false, "strongest_bragg_peak_of_the_cations": 0.241, "closest_pair_across_without_hydrogen": {"atoms": "Se–O", "angstrom": 3.11}, "hydrogens_on_no_anion": 0, "oxygens_with_two_or_more_hydrogens": 0, "quench_ps": 15.3, "structure_from_learned_potential": {"lattice_angstrom": [[11.424, 0.0, 0.0], [-5.712, 9.894, 0.0], [0.0, 0.0, 25.713]], "sites_fractional": [["W", 0.1688, 0.6597, 0.0589], ["Se", 0.8389, 0.3291, 0.9946], ["Se", 0.8376, 0.3287, 0.124], ["W", 0.3386, 0.999, 0.0591], ["Se", 0.0041, 0.6617, 0.9941], ["Se", 0.0045, 0.6614, 0.1241], ["W", 0.1699, 0.1619, 0.0604], ["Se", 0.8393, 0.8293, 0.9943], ["Se", 0.8386, 0.8279, 0.1232], ["W", 0.3368, 0.495, 0.0594], ["Se", 0.0055, 0.1628, 0.995], ["Se", 0.0035, 0.1621, 0.1249], ["W", 0.5057, 0.8289, 0.0584], ["Se", 0.1707, 0.4941, 0.9942], ["Se", 0.1719, 0.4964, 0.1245], ["W", 0.5058, 0.3287, 0.0595], ["Se", 0.1703, 0.997, 0.9952], ["Se", 0.171, 0.9946, 0.1248], ["W", 0.6731, 0.6614, 0.0588], ["Se", 0.337, 0.3272, 0.9957], ["Se", 0.3387, 0.3297, 0.1236], ["W", 0.8391, 0.996, 0.0593], ["Se", 0.5048, 0.6595, 0.9949], ["Se", 0.5063, 0.6619, 0.1227], ["W", 0.6711, 0.1634, 0.0591], ["Se", 0.3364, 0.8293, 0.9954], ["Se", 0.3366, 0.8296, 0.1212], ["W", 0.8381, 0.4954, 0.0593], ["Se", 0.5049, 0.1632, 0.994], ["Se", 0.5051, 0.1627, 0.1243], ["W", 0.0049, 0.8281, 0.0593], ["Se", 0.6718, 0.4945, 0.9943], ["Se", 0.6717, 0.4955, 0.1241], ["W", 0.0052, 0.3292, 0.0598], ["Se", 0.6732, 0.9972, 0.9946], ["Se", 0.6703, 0.9955, 0.123], ["Mg", 0.6353, 0.2292, 0.3015], ["Mg", 0.168, 0.1267, 0.6348], ["Mg", 0.0325, 0.6569, 0.3174], ["O", 0.4655, 0.8414, 0.5031], ["Mg", 0.5053, 0.6875, 0.7361], ["Mg", 0.7116, 0.3641, 0.4929], ["Hf", 0.1628, 0.5575, 0.7841], ["O", 0.5623, 0.5265, 0.3947], ["O", 0.5127, 0.9698, 0.8137], ["Mg", 0.6508, 0.9251, 0.8311], ["O", 0.7692, 0.1935, 0.3344], ["Mg", 0.0274, 0.9495, 0.3496], ["O", 0.7415, 0.7536, 0.5433], ["O", 0.1365, 0.6633, 0.445], ["Mg", 0.8797, 0.8482, 0.6683], ["Mg", 0.234, 0.2125, 0.4033], ["Mg", 0.5045, 0.4036, 0.8167], ["O", 0.8392, 0.8969, 0.3365], ["Mg", 0.7973, 0.0346, 0.3004], ["O", 0.054, 0.8525, 0.496], ["O", 0.3809, 0.5896, 0.3028], ["O", 0.7456, 0.8885, 0.2353], ["Mg", 0.5687, 0.9117, 0.3804], ["O", 0.7375, 0.2878, 0.7906], ["O", 0.6766, 0.187, 0.5219], ["O", 0.7772, 0.8001, 0.4411], ["Mg", 0.1317, 0.838, 0.7547], ["O", 0.4931, 0.8107, 0.8901], ["O", 0.9024, 0.2701, 0.589], ["O", 0.0651, 0.0507, 0.4154], ["O", 0.3449, 0.3084, 0.2529], ["O", 0.7449, 0.4513, 0.7131], ["Mg", 0.0771, 0.6854, 0.5148], ["O", 0.5713, 0.3595, 0.3159], ["O", 0.5387, 0.5065, 0.6204], ["O", 0.9947, 0.5224, 0.839], ["O", 0.3015, 0.1576, 0.579], ["Mg", 0.861, 0.7407, 0.492], ["Mg", 0.7495, 0.9894, 0.7209], ["O", 0.0815, 0.5939, 0.6392], ["Mg", 0.3938, 0.2386, 0.5117], ["O", 0.3145, 0.1006, 0.3809], ["Mg", 0.1657, 0.9503, 0.4361], ["Mg", 0.7537, 0.5293, 0.2889], ["O", 0.5812, 0.246, 0.6393], ["Mg", 0.321, 0.7355, 0.5555], ["O", 0.2457, 0.7649, 0.7873], ["O", 0.4508, 0.0783, 0.2902], ["Hf", 0.8336, 0.4914, 0.7868], ["Mg", 0.8712, 0.9278, 0.573], ["O", 0.8764, 0.8777, 0.8397], ["O", 0.1335, 0.1668, 0.8514], ["O", 0.8811, 0.9143, 0.738], ["O", 0.3553, 0.0553, 0.4885], ["O", 0.5316, 0.0055, 0.6026], ["O", 0.6962, 0.5384, 0.8152], ["O", 0.2278, 0.4303, 0.6331], ["Mg", 0.9031, 0.1609, 0.6462], ["O", 0.3217, 0.247, 0.6795], ["O", 0.9348, 0.3065, 0.4558], ["Mg", 0.6862, 0.7238, 0.3739], ["Mg", 0.427, 0.0481, 0.6528], ["O", 0.7954, 0.383, 0.2578], ["Mg", 0.97, 0.6429, 0.4167], ["O", 0.4881, 0.6039, 0.5156], ["O", 0.7133, 0.0105, 0.4297], ["O", 0.4314, 0.2112, 0.8221], ["O", 0.9832, 0.4812, 0.7428], ["O", 0.8642, 0.57, 0.4841], ["O", 0.6667, 0.6788, 0.716], ["Mg", 0.1963, 0.9737, 0.5459], ["Mg", 0.4491, 0.9193, 0.2698], ["Mg", 0.4179, 0.9109, 0.7446], ["Mg", 0.2258, 0.472, 0.3474], ["O", 0.9764, 0.1947, 0.2777], ["Mg", 0.9309, 0.3319, 0.2958], ["O", 0.2649, 0.5454, 0.8432], ["O", 0.2538, 0.8612, 0.6864], ["O", 0.1611, 0.5563, 0.5346], ["Mg", 0.4547, 0.6337, 0.8625], ["O", 0.8254, 0.0738, 0.7952], ["Mg", 0.3987, 0.5472, 0.5981], ["O", 0.5923, 0.7341, 0.8081], ["Mg", 0.4594, 0.1025, 0.4219], ["Mg", 0.2508, 0.0858, 0.8474], ["O", 0.5893, 0.9045, 0.3076], ["O", 0.4732, 0.1059, 0.7296], ["Mg", 0.8938, 0.2627, 0.7633], ["Mg", 0.1499, 0.2102, 0.2799], ["Mg", 0.4966, 0.0205, 0.5273], ["Mg", 0.5537, 0.7383, 0.2709], ["O", 0.264, 0.3215, 0.3425], ["Mg", 0.123, 0.8745, 0.2509], ["Mg", 0.0909, 0.7806, 0.6292], ["O", 0.6386, 0.2711, 0.4228], ["Mg", 0.6902, 0.1972, 0.5973], ["O", 0.7878, 0.176, 0.6981], ["O", 0.2996, 0.5819, 0.7259], ["O", 0.9421, 0.7204, 0.2645], ["O", 0.2587, 0.9355, 0.8817], ["O", 0.4249, 0.4507, 0.8751], ["Mg", 0.3355, 0.7433, 0.4357], ["O", 0.4221, 0.7641, 0.2254], ["O", 0.3298, 0.3229, 0.4626], ["Mg", 0.6628, 0.2519, 0.7071], ["Mg", 0.62, 0.5598, 0.5513], ["Mg", 0.1021, 0.4782, 0.4645], ["Mg", 0.5537, 0.1499, 0.804], ["Mg", 0.284, 0.93, 0.3444], ["Mg", 0.824, 0.7965, 0.2722], ["Mg", 0.2659, 0.6813, 0.6667], ["O", 0.2093, 0.8188, 0.5683], ["O", 0.0633, 0.1855, 0.681], ["O", 0.849, 0.5493, 0.3573], ["O", 0.0349, 0.9434, 0.612], ["Mg", 0.9268, 0.5468, 0.6809], ["O", 0.7851, 0.952, 0.6386], ["Hf", 0.4262, 0.5179, 0.4454], ["O", 0.888, 0.6833, 0.6507], ["Mg", 0.3693, 0.1893, 0.3078], ["O", 0.9347, 0.6996, 0.7668], ["Mg", 0.2579, 0.6403, 0.2696], ["Mg", 0.3542, 0.8482, 0.8529], ["Mg", 0.3457, 0.1803, 0.7477], ["O", 0.0935, 0.5135, 0.3096], ["O", 0.266, 0.5284, 0.4207], ["Mg", 0.5772, 0.8796, 0.6346], ["Mg", 0.461, 0.3083, 0.6174], ["O", 0.652, 0.6378, 0.2934], ["O", 0.4097, 0.7145, 0.6163], ["Mg", 0.775, 0.2087, 0.4107], ["O", 0.5716, 0.3803, 0.5309], ["Mg", 0.0789, 0.4483, 0.5966], ["Hf", 0.7737, 0.7334, 0.7839], ["O", 0.2344, 0.8022, 0.2822], ["Mg", 0.4633, 0.4665, 0.3114], ["Mg", 0.659, 0.4262, 0.3844], ["O", 0.5494, 0.8685, 0.7116], ["O", 0.1628, 0.0188, 0.7758], ["O", 0.3566, 0.3738, 0.7683], ["Mg", 0.8503, 0.1906, 0.5163], ["O", 0.8283, 0.0067, 0.5145], ["Mg", 0.6887, 0.5586, 0.6701], ["O", 0.0871, 0.8188, 0.3724], ["O", 0.151, 0.0344, 0.2878], ["O", 0.5272, 0.7393, 0.4188], ["O", 0.101, 0.3411, 0.7712], ["Hf", 0.989, 0.0403, 0.8008], ["Mg", 0.886, 0.0048, 0.436], ["Hf", 0.2281, 0.3568, 0.7051], ["Hf", 0.6422, 0.8298, 0.4869], ["O", 0.4045, 0.9146, 0.3954], ["Mg", 0.2341, 0.3562, 0.8296], ["H", 0.7598, 0.9187, 0.2], ["H", 0.374, 0.3069, 0.218], ["H", 0.7997, 0.3795, 0.2204], ["H", 0.4257, 0.7715, 0.1883], ["H", 0.0038, 0.5323, 0.8761], ["H", 0.4231, 0.4135, 0.9089], ["H", 0.5029, 0.8276, 0.9268], ["H", 0.1947, 0.8922, 0.9091]]}, "structure_after_r2scan": {"lattice_angstrom": [[11.424, 0.0, 0.0], [-5.712, 9.894, 0.0], [0.0, 0.0, 25.713]], "sites_fractional": [["W", 0.1144, 0.6086, 0.0579], ["Se", 0.7833, 0.2771, 0.9935], ["Se", 0.7837, 0.278, 0.1236], ["W", 0.2829, 0.945, 0.0582], ["Se", 0.949, 0.61, 0.9928], ["Se", 0.9494, 0.6094, 0.1236], ["W", 0.1153, 0.11, 0.0587], ["Se", 0.7833, 0.7772, 0.9933], ["Se", 0.7833, 0.7746, 0.1236], ["W", 0.2823, 0.4432, 0.0583], ["Se", 0.9499, 0.1099, 0.9933], ["Se", 0.951, 0.1115, 0.1244], ["W", 0.4495, 0.7772, 0.0589], ["Se", 0.1154, 0.4422, 0.993], ["Se", 0.1164, 0.4438, 0.1236], ["W", 0.4491, 0.2762, 0.0585], ["Se", 0.1152, 0.9439, 0.9937], ["Se", 0.1157, 0.9428, 0.1238], ["W", 0.6168, 0.6101, 0.0584], ["Se", 0.2817, 0.2757, 0.9934], ["Se", 0.2822, 0.2769, 0.1231], ["W", 0.7859, 0.944, 0.0593], ["Se", 0.4497, 0.6105, 0.9941], ["Se", 0.4496, 0.6088, 0.1232], ["W", 0.6159, 0.1127, 0.0589], ["Se", 0.2821, 0.7772, 0.9938], ["Se", 0.2792, 0.7764, 0.1223], ["W", 0.7833, 0.444, 0.0583], ["Se", 0.4495, 0.1105, 0.993], ["Se", 0.4486, 0.1105, 0.124], ["W", 0.9492, 0.7757, 0.0584], ["Se", 0.6161, 0.4432, 0.9934], ["Se", 0.6162, 0.4432, 0.1235], ["W", 0.9498, 0.2763, 0.0586], ["Se", 0.6204, 0.9476, 0.9956], ["Se", 0.6181, 0.9463, 0.1231], ["Mg", 0.6527, 0.245, 0.3012], ["Mg", 0.1801, 0.1427, 0.6334], ["Mg", 0.047, 0.671, 0.3169], ["O", 0.4801, 0.8558, 0.5034], ["Mg", 0.5144, 0.6953, 0.7378], ["Mg", 0.725, 0.3783, 0.4925], ["Hf", 0.1704, 0.5626, 0.7854], ["O", 0.5776, 0.5422, 0.3928], ["O", 0.5186, 0.9783, 0.8168], ["Mg", 0.6574, 0.9333, 0.83], ["O", 0.789, 0.21, 0.3331], ["Mg", 0.0438, 0.9665, 0.3493], ["O", 0.754, 0.7671, 0.5431], ["O", 0.1514, 0.6774, 0.4444], ["Mg", 0.9026, 0.8678, 0.6691], ["Mg", 0.2509, 0.229, 0.4019], ["Mg", 0.5128, 0.411, 0.8175], ["O", 0.856, 0.9114, 0.3347], ["Mg", 0.8147, 0.0511, 0.2999], ["O", 0.068, 0.8657, 0.4951], ["O", 0.3974, 0.6057, 0.3013], ["O", 0.7625, 0.9012, 0.2322], ["Mg", 0.5846, 0.9253, 0.3798], ["O", 0.7469, 0.2956, 0.7922], ["O", 0.689, 0.2013, 0.5223], ["O", 0.7936, 0.8167, 0.441], ["Mg", 0.14, 0.8446, 0.756], ["O", 0.4805, 0.8049, 0.8922], ["O", 0.9136, 0.2828, 0.5902], ["O", 0.0813, 0.0674, 0.4147], ["O", 0.3629, 0.325, 0.2506], ["O", 0.757, 0.4623, 0.7147], ["Mg", 0.0921, 0.6995, 0.5144], ["O", 0.5884, 0.3756, 0.3148], ["O", 0.5521, 0.5195, 0.6208], ["O", 0.0035, 0.527, 0.8409], ["O", 0.3134, 0.1742, 0.5781], ["Mg", 0.8747, 0.7544, 0.4921], ["Mg", 0.7607, 0.9975, 0.7213], ["O", 0.0943, 0.6049, 0.6403], ["Mg", 0.4069, 0.2536, 0.5113], ["O", 0.3313, 0.1164, 0.3796], ["Mg", 0.182, 0.9674, 0.4365], ["Mg", 0.7687, 0.5437, 0.2881], ["O", 0.5914, 0.2567, 0.6407], ["Mg", 0.3355, 0.7493, 0.5564], ["O", 0.2531, 0.7704, 0.7889], ["O", 0.469, 0.0962, 0.2873], ["Hf", 0.843, 0.4993, 0.7885], ["Mg", 0.8815, 0.9404, 0.5738], ["O", 0.8861, 0.8847, 0.8425], ["O", 0.139, 0.1708, 0.8548], ["O", 0.89, 0.9201, 0.7399], ["O", 0.3677, 0.069, 0.488], ["O", 0.5445, 0.0169, 0.6037], ["O", 0.7052, 0.5447, 0.8178], ["O", 0.2389, 0.4374, 0.6339], ["Mg", 0.9132, 0.1721, 0.6471], ["O", 0.332, 0.2563, 0.6804], ["O", 0.9501, 0.3191, 0.4561], ["Mg", 0.7044, 0.7408, 0.3739], ["Mg", 0.4399, 0.0586, 0.6544], ["O", 0.8124, 0.3988, 0.2565], ["Mg", 0.9854, 0.6601, 0.4164], ["O", 0.5008, 0.6171, 0.5152], ["O", 0.7301, 0.0255, 0.4286], ["O", 0.4401, 0.2184, 0.8253], ["O", 0.9937, 0.4906, 0.744], ["O", 0.8769, 0.5836, 0.483], ["O", 0.6716, 0.6802, 0.7201], ["Mg", 0.2063, 0.9869, 0.5466], ["Mg", 0.4658, 0.9353, 0.2699], ["Mg", 0.4272, 0.9199, 0.7463], ["Mg", 0.2429, 0.4875, 0.3466], ["O", 0.9915, 0.2096, 0.2717], ["Mg", 0.9477, 0.3471, 0.293], ["O", 0.2664, 0.5442, 0.8455], ["O", 0.2668, 0.8707, 0.6882], ["O", 0.1747, 0.57, 0.5351], ["Mg", 0.4567, 0.6369, 0.8621], ["O", 0.8331, 0.0802, 0.7966], ["Mg", 0.4095, 0.5573, 0.5987], ["O", 0.6, 0.7428, 0.8107], ["Mg", 0.4746, 0.1175, 0.4218], ["Mg", 0.2588, 0.0934, 0.8487], ["O", 0.6068, 0.9203, 0.3064], ["O", 0.4839, 0.1159, 0.7315], ["Mg", 0.9016, 0.2694, 0.7645], ["Mg", 0.1663, 0.2259, 0.2777], ["Mg", 0.5087, 0.0342, 0.528], ["Mg", 0.5706, 0.7542, 0.2696], ["O", 0.2788, 0.3355, 0.3401], ["Mg", 0.1392, 0.8896, 0.2522], ["Mg", 0.106, 0.7913, 0.6301], ["O", 0.6547, 0.2849, 0.4215], ["Mg", 0.702, 0.2111, 0.5979], ["O", 0.7971, 0.1845, 0.6992], ["O", 0.3086, 0.5885, 0.7275], ["O", 0.9585, 0.734, 0.2618], ["O", 0.2549, 0.9364, 0.8842], ["O", 0.4342, 0.4577, 0.8772], ["Mg", 0.3512, 0.7588, 0.4358], ["O", 0.4368, 0.7805, 0.2236], ["O", 0.3466, 0.3391, 0.4609], ["Mg", 0.6735, 0.2623, 0.7084], ["Mg", 0.6319, 0.5728, 0.5513], ["Mg", 0.1173, 0.4916, 0.4645], ["Mg", 0.563, 0.1593, 0.8056], ["Mg", 0.2991, 0.9445, 0.3447], ["Mg", 0.8412, 0.8115, 0.2708], ["Mg", 0.2777, 0.6906, 0.6683], ["O", 0.223, 0.8328, 0.5687], ["O", 0.0721, 0.1923, 0.6818], ["O", 0.8649, 0.566, 0.3563], ["O", 0.0488, 0.958, 0.611], ["Mg", 0.9392, 0.5568, 0.6821], ["O", 0.797, 0.9621, 0.6404], ["Hf", 0.4426, 0.5342, 0.4447], ["O", 0.9043, 0.6987, 0.6538], ["Mg", 0.387, 0.2056, 0.3069], ["O", 0.9446, 0.7076, 0.7705], ["Mg", 0.2749, 0.6577, 0.2695], ["Mg", 0.357, 0.8555, 0.8539], ["Mg", 0.3537, 0.1871, 0.7488], ["O", 0.1097, 0.5283, 0.3075], ["O", 0.2809, 0.5414, 0.4201], ["Mg", 0.5883, 0.8896, 0.6358], ["Mg", 0.4727, 0.3205, 0.6185], ["O", 0.6682, 0.6526, 0.2902], ["O", 0.4209, 0.7245, 0.6176], ["Mg", 0.792, 0.2227, 0.41], ["O", 0.5853, 0.3949, 0.5299], ["Mg", 0.0917, 0.4599, 0.597], ["Hf", 0.7823, 0.739, 0.7862], ["O", 0.2517, 0.8185, 0.2816], ["Mg", 0.4812, 0.4832, 0.3107], ["Mg", 0.6753, 0.4419, 0.384], ["O", 0.5597, 0.8773, 0.7137], ["O", 0.1709, 0.0262, 0.7775], ["O", 0.3623, 0.3776, 0.7705], ["Mg", 0.8636, 0.2058, 0.5171], ["O", 0.8413, 0.0216, 0.5152], ["Mg", 0.7023, 0.5723, 0.6714], ["O", 0.1029, 0.8347, 0.3711], ["O", 0.1663, 0.0504, 0.2865], ["O", 0.5421, 0.7542, 0.4186], ["O", 0.1074, 0.3456, 0.7723], ["Hf", 0.996, 0.0461, 0.8027], ["Mg", 0.904, 0.0226, 0.4378], ["Hf", 0.2363, 0.3633, 0.7064], ["Hf", 0.657, 0.8452, 0.4868], ["O", 0.421, 0.9296, 0.3946], ["Mg", 0.2382, 0.3587, 0.8311], ["H", 0.7861, 0.9478, 0.1996], ["H", 0.3996, 0.3218, 0.2174], ["H", 0.8157, 0.3976, 0.2191], ["H", 0.4424, 0.7879, 0.1865], ["H", 0.0126, 0.5233, 0.8778], ["H", 0.4476, 0.423, 0.9092], ["H", 0.4833, 0.8151, 0.9292], ["H", 0.1619, 0.8698, 0.8909]]}, "definitions": "The barrier for holes is the channel's valence edge less the insulator's, and that for electrons is the insulator's conduction edge less the channel's. By our own rule, the glass's valence edge passes over one filled level for every 20 anions, which in oxides usually puts it 0.2 to 0.7 eV under the highest, and with nitrogen can put it further. Its conduction edge passes over up to as many empty levels that are spread over fewer than ten atoms.", "run_times": ["r²SCAN and HSE06 on the channel in our DFT code, 2 runs (3 to 12 atoms): 24 to 45 s each on 16 vCPUs (AMD EPYC, Intel Xeon).", "melt, quench and vibrations of the glass with PET-MAD, 6 runs (126 atoms): 3,063 to 3,180 s each on 4 vCPUs (AMD EPYC).", "r²SCAN relaxation of the glass in our DFT code, 6 runs (126 atoms): 109 to 370 s each on 16 vCPUs (AMD EPYC, Intel Xeon).", "levels of the glass in our DFT code, once with HSE06 and twice with dielectric-dependent PBE0, 6 runs (126 atoms): 371 to 721 s each on 16 vCPUs (AMD EPYC).", "melt and quench of the film with PET-MAD, 16 runs (161 atoms): 1,849 to 4,138 s each on 4 vCPUs (AMD EPYC, Intel Xeon).", "relaxation of the sheet on the film with PET-MAD and D3, 16 runs (197 atoms): 452 to 980 s each on 4 vCPUs (AMD EPYC).", "r²SCAN+rVV10 relaxation of the stack in our DFT code, 16 runs (197 atoms): 108 to 332 s each on 16 vCPUs (AMD EPYC, Intel Xeon)."]}